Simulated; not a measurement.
{"formula": "ScSnSe3", "space_group": "Cmc2_1", "property": "one free layer's structure and bands, and the energy to peel it off the crystal", "method": {"name": "r²SCAN+rVV10", "program": "dft", "known_error": "In our tests its exfoliation energies lay within the wide scatter of measurements for three crystals and 35% under the one measurement for a fourth, and of gapless layers only graphene has been compared, whose work function it put 0.3 eV too low."}, "notes": ["The layer's values leave out spin–orbit coupling.", "The shortest contact between the crystal's layers is Se–Se.", "The layer was relaxed with about 14 Å of vacuum between its images, keeping its symmetry, and wasn't tested for distortions or unstable vibrations. Its cell is converged to about 0.3% by its stress, with any steps made between relaxations in fixed cells.", "The space group and the ground state are the bulk crystal's, as are the sizes of the errors in the later notes, though their warnings about the method hold for the layer too."], "caution": "Some of these results are doubtful; see the notes after them.", "structure": {"free_layer": {"layer_group_in_its_standard_setting": "pm2_1n", "cell": {"a": 3.884, "b": 6.908, "gamma": 90.0}, "columns": ["element", "x", "y", "height_Å"], "atoms": [["Sc", 0.5, 0.5039, -1.592], ["Sc", 0.0, 0.0039, 1.592], ["Sn", 0.0, 0.9966, -2.02], ["Sn", 0.5, 0.4966, 2.02], ["Se", 0.5, 0.8104, -3.308], ["Se", 0.0, 0.3502, -3.064], ["Se", 0.0, 0.6823, -0.043], ["Se", 0.5, 0.1823, 0.043], ["Se", 0.5, 0.8502, 3.064], ["Se", 0.0, 0.3104, 3.308]], "relaxed_in": "r²SCAN+rVV10"}, "bulk_crystal": {"cell": {"a": 3.895, "b": 19.248, "c": 6.895}, "sites": [["Sc", "4a", 0, 0.1676, 0], ["Sn", "4a", 0, 0.3553, 0.0091], ["Se", "4a", 0, 0.0778, 0.6941], ["Se", "4a", 0, 0.2522, 0.3225], ["Se", "4a", 0, 0.4088, 0.6537]], "relaxed_in": "r²SCAN+rVV10", "starting_structure": "a calculated one from the Alexandria database"}}, "values": {"exfoliation_energy_meV_per_Å2": 15.8, "exfoliation_energy_meV_per_atom": 42, "exfoliation_energy_from_a_better_stacking_meV_per_Å2": 17.1, "layer_band_gap_eV": 0.0, "layer_states_at_fermi_level_per_eV_per_atom": 0.18, "layer_work_function_eV": 5.52, "layer_magnetic_order": "none", "layer_thickness_between_outermost_nuclei_Å": 6.62, "layer_strain_when_freed_percent": {"least": -0.3, "greatest": 0.2}, "layer_spacing_in_the_crystal_Å": 9.62, "shortest_contact_between_layers_Å": 3.8}, "ground_state": {"method": "r²SCAN+rVV10", "program": "dft", "energy_above_hull_meV_per_atom": 76, "magnetic_order": "none"}, "notes_on_the_results": {"notes": ["By an estimate from runs of rigid layers, the crystal would gain 1.3 meV/Å² by sliding its layers to another stacking."]}, "run_times": {"this_property": ["r²SCAN+rVV10 single point, 30 runs (10 atoms): from 26 s to 57 s (both of those: 784 k-points) on 16 vCPUs (AMD EPYC), summing to 21 min.", "r²SCAN+rVV10 single point, 2 runs (10 atoms, 112 k-points, cell with vacuum): 40 to 47 s each on 4 vCPUs (AMD EPYC).", "r²SCAN+rVV10 relaxation in a fixed cell, 4 runs (10 atoms, 112 k-points, cell with vacuum): from 23 s (5 steps) to 30 s (4 steps) on 16 vCPUs (AMD EPYC), summing to 1.7 min.", "r²SCAN+rVV10 single point with band energies (10 atoms, 112 k-points, bands at 102 k-points, cell with vacuum): 38 s on 16 vCPUs (AMD EPYC).", "Together these used 6.3 vCPU-hours."]}}